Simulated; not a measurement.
{"material": "amorphous Al₀.₆Mg₀.₄O₁.₃ on monolayer WS₂", "family": "amorphous insulators on monolayer channels", "design": {"channel": "WS2", "host": "Al", "guest": "Mg", "share": 0.4, "nitrogen": 0}, "what": "one periodic stack of amorphous Al₀.₆Mg₀.₄O₁.₃ and monolayer WS₂, with two interfaces", "formula": "Al36Mg24W12H8O82S24", "method": "A stack is periodic, with one perfect trigonal prismatic sheet of 12 formula units between the two faces of a film of the insulator. The film was melted and quenched alone by the learned potential PET-MAD, with every mass set to 25 u, and four hydrogens on each face, which extra anions balance (two H₂O in an oxide). Restraints kept it within 21 Å, the anions apart, and each hydrogen on an anion near its face. That potential, with D3's dispersion, laid the sheet on the film and set the stack's height. Then r²SCAN+rVV10 relaxed its atoms for up to about eight steps at Γ, and r²SCAN at one other k-point lined up the sheet and the film's middle by the potentials at their atoms. The insulator's edges are medians over 6 cells of the glass alone, which PET-MAD quenched and r²SCAN relaxed. They are from PBE0 with 1/ε∞ of exact exchange, in one snapshot of PET-MAD's zero-point and 300 K vibrations. The sheet is cut from the 2H crystal, as r²SCAN+rVV10 relaxes that. Its edges are the free sheet's in HSE06, each moved as spin–orbit coupling moves r²SCAN's. The code is our DFT code, but for the crystal, the spin–orbit shifts and the glass's ε∞, which are VASP's.", "check_against_measurements": {"summary": "This method failed its check, against 20 barriers for holes by photoemission on MoS₂ and WS₂ of one or more layers. A change of insulator was 1.31 eV off (root mean square), where 0.5 was allowed and predicting no change gives 1.28. The values were 1.0 eV off, and the worst, one each of TiO₂ and ZnO, 2.5 eV. Three changes of channel on silica were 0.95 eV off, against 0.57. Six conduction edges by internal photoemission were from 0.4 eV too low to 1.4 eV too high. These figures are from before hydrogen was tethered to the anions in the melt. The channel's gap, which the barrier for electrons subtracts, is unchecked, as are the density, the permittivity and the bonds.", "properties": {}}, "caveats": ["The barriers rest on the dipoles of the film's faces, which the potential and the assumed amount of hydrogen set, and the standard errors leave that out. The potential feels no long-range field, and nothing keeps a film unpolarised. So a stack's barriers are for the film's middle, between faces whose own can differ by 2 eV. An insulator that is grown on a sheet may meet it quite differently, and its screening of the sheet's gap isn't included.", "A stack has a gap if r²SCAN gives it over 0.3 eV at its one k-point. The others are averaged in, and the mean is unsound if they are the majority.", "By our own rule, a cell is partly crystallised if its cations' strongest Bragg peak is over half a perfect crystal's. Glassy ones have 0.15 to 0.4 of it, and some lie between.", "The hybrid's gaps of these glasses can miss those of real films by about 2 eV either way. Silica's is 9.9 eV against a measured 8.9 (Afanas'ev and Stesmans, 2000).", "The quick quench leaves defects in some films, such as molecules of water, or silicon with under four anions."], "against_photoemission": "This very pair wasn't compared. In the check's Al₂O₃ on monolayer WS₂, the barrier for holes is 0.32 eV above one group's measured value. This design may miss by another amount.", "this_stack": {"electron_barrier_ev": 2.189, "hole_barrier_ev": 2.576, "r2scan_gap_at_one_k_point_ev": 2.032}, "mean_of_all_stacks": {"electron_barrier_ev": 2.429, "hole_barrier_ev": 2.337, "percent_with_a_gap": 100.0}, "partly_crystallised": false, "strongest_bragg_peak_of_the_cations": 0.241, "closest_pair_across_without_hydrogen": {"atoms": "S–O", "angstrom": 2.99}, "hydrogens_on_no_anion": 0, "oxygens_with_two_or_more_hydrogens": 0, "quench_ps": 14.7, "structure_from_learned_potential": {"lattice_angstrom": [[10.97, 0.0, 0.0], [-5.485, 9.5, 0.0], [0.0, 0.0, 25.958]], "sites_fractional": [["W", 0.1612, 0.6495, 0.0603], ["S", 0.8286, 0.3172, 0.9992], ["S", 0.8292, 0.3172, 0.1191], ["W", 0.3282, 0.9838, 0.0603], ["S", 0.9957, 0.6503, 0.9998], ["S", 0.9941, 0.6494, 0.1204], ["W", 0.1604, 0.1481, 0.0595], ["S", 0.8291, 0.8169, 0.9994], ["S", 0.8283, 0.8172, 0.1198], ["W", 0.3292, 0.4837, 0.0596], ["S", 0.9955, 0.15, 0.9991], ["S", 0.995, 0.1503, 0.1196], ["W", 0.4958, 0.8162, 0.06], ["S", 0.1633, 0.4846, 0.9995], ["S", 0.1622, 0.4828, 0.1198], ["W", 0.4964, 0.3166, 0.0597], ["S", 0.1622, 0.9825, 0.9996], ["S", 0.1615, 0.9834, 0.1202], ["W", 0.6618, 0.6507, 0.0595], ["S", 0.329, 0.3156, 0.0001], ["S", 0.3279, 0.3149, 0.1184], ["W", 0.8288, 0.9836, 0.0594], ["S", 0.4951, 0.6497, 0.9998], ["S", 0.4952, 0.6498, 0.12], ["W", 0.6622, 0.1498, 0.0595], ["S", 0.328, 0.8168, 0.001], ["S", 0.3292, 0.8168, 0.1202], ["W", 0.8289, 0.484, 0.0597], ["S", 0.495, 0.1493, 0.9998], ["S", 0.4968, 0.1512, 0.12], ["W", 0.9954, 0.8167, 0.06], ["S", 0.6622, 0.4836, 0.9994], ["S", 0.6618, 0.4847, 0.1193], ["W", 0.996, 0.3167, 0.0593], ["S", 0.6609, 0.9824, 0.9993], ["S", 0.6625, 0.9841, 0.1198], ["O", 0.323, 0.4247, 0.8952], ["Al", 0.6364, 0.5737, 0.3461], ["O", 0.7552, 0.8986, 0.4885], ["O", 0.8445, 0.689, 0.46], ["O", 0.13, 0.3034, 0.283], ["O", 0.1953, 0.1331, 0.6185], ["O", 0.4587, 0.0352, 0.8316], ["O", 0.5605, 0.3261, 0.8838], ["O", 0.2611, 0.3534, 0.4734], ["O", 0.1763, 0.5228, 0.8422], ["O", 0.5881, 0.3737, 0.4956], ["O", 0.6986, 0.3802, 0.2195], ["O", 0.1885, 0.3997, 0.5997], ["O", 0.3702, 0.0899, 0.3967], ["Al", 0.8412, 0.2217, 0.682], ["Al", 0.5615, 0.6157, 0.6888], ["O", 0.6926, 0.6438, 0.5489], ["O", 0.0894, 0.6012, 0.6338], ["Mg", 0.8125, 0.5102, 0.2758], ["O", 0.9725, 0.5028, 0.7708], ["Mg", 0.7508, 0.5311, 0.6706], ["O", 0.9804, 0.9812, 0.7], ["Al", 0.5155, 0.3089, 0.7378], ["Al", 0.8787, 0.7992, 0.7057], ["Mg", 0.7522, 0.7862, 0.4256], ["O", 0.7318, 0.7103, 0.6647], ["Al", 0.6184, 0.459, 0.5551], ["O", 0.8319, 0.8028, 0.7717], ["O", 0.7698, 0.0965, 0.2959], ["O", 0.7564, 0.273, 0.8443], ["O", 0.7047, 0.4333, 0.6058], ["O", 0.9785, 0.2069, 0.6529], ["O", 0.6719, 0.9455, 0.7987], ["O", 0.646, 0.5259, 0.285], ["Al", 0.834, 0.3336, 0.781], ["Al", 0.8648, 0.7029, 0.5273], ["Al", 0.0183, 0.5668, 0.7005], ["Al", 0.9644, 0.425, 0.3759], ["Al", 0.4629, 0.9994, 0.3992], ["O", 0.5023, 0.6068, 0.8339], ["Mg", 0.4699, 0.4239, 0.8535], ["O", 0.413, 0.6047, 0.5372], ["O", 0.2425, 0.8011, 0.5538], ["Al", 0.8083, 0.9801, 0.3239], ["O", 0.5362, 0.3958, 0.3796], ["O", 0.9366, 0.6729, 0.6998], ["Al", 0.28, 0.5204, 0.4901], ["Mg", 0.5063, 0.7436, 0.352], ["Al", 0.0226, 0.2664, 0.5888], ["O", 0.983, 0.8791, 0.5405], ["O", 0.9463, 0.1145, 0.5501], ["Al", 0.967, 0.6818, 0.4161], ["Mg", 0.4095, 0.2108, 0.6174], ["O", 0.885, 0.4843, 0.4251], ["Al", 0.5574, 0.2209, 0.8306], ["O", 0.0429, 0.0691, 0.4535], ["O", 0.8729, 0.3966, 0.6777], ["Mg", 0.6371, 0.7499, 0.7891], ["O", 0.6688, 0.0827, 0.6715], ["O", 0.4316, 0.2784, 0.7992], ["O", 0.4092, 0.9406, 0.7291], ["Mg", 0.1679, 0.9727, 0.5759], ["O", 0.9942, 0.7117, 0.2818], ["Mg", 0.688, 0.453, 0.4343], ["O", 0.5066, 0.9551, 0.4603], ["Al", 0.9368, 0.9888, 0.5069], ["O", 0.2115, 0.2494, 0.3789], ["Al", 0.3449, 0.5816, 0.8631], ["Mg", 0.2252, 0.4444, 0.6815], ["Al", 0.3836, 0.7594, 0.7221], ["O", 0.2267, 0.0015, 0.7596], ["Al", 0.6923, 0.0294, 0.4366], ["O", 0.3842, 0.5536, 0.3243], ["O", 0.9441, 0.6003, 0.5396], ["O", 0.139, 0.725, 0.4516], ["O", 0.747, 0.9445, 0.3894], ["Al", 0.3667, 0.4801, 0.5877], ["O", 0.2085, 0.9017, 0.6468], ["O", 0.8475, 0.1964, 0.7501], ["O", 0.1097, 0.5912, 0.3601], ["O", 0.2015, 0.6065, 0.7226], ["Mg", 0.1387, 0.6644, 0.2909], ["Mg", 0.2162, 0.1774, 0.778], ["O", 0.0467, 0.064, 0.8151], ["O", 0.0752, 0.85, 0.3845], ["O", 0.4166, 0.5397, 0.6494], ["O", 0.6454, 0.2682, 0.7652], ["O", 0.3215, 0.2033, 0.2982], ["Al", 0.0971, 0.1389, 0.671], ["O", 0.4255, 0.1856, 0.6902], ["O", 0.2248, 0.585, 0.2464], ["Al", 0.706, 0.1981, 0.3224], ["Mg", 0.1866, 0.007, 0.4345], ["O", 0.3817, 0.8313, 0.3681], ["O", 0.2829, 0.063, 0.506], ["Al", 0.2817, 0.4623, 0.2717], ["O", 0.5591, 0.2125, 0.3063], ["Mg", 0.6221, 0.054, 0.7474], ["Mg", 0.3758, 0.4636, 0.3913], ["O", 0.1181, 0.5036, 0.5091], ["O", 0.0077, 0.3216, 0.4169], ["O", 0.6369, 0.9605, 0.572], ["Mg", 0.9241, 0.3667, 0.4811], ["O", 0.4212, 0.7472, 0.8979], ["Mg", 0.5135, 0.889, 0.8441], ["Mg", 0.514, 0.3445, 0.2535], ["O", 0.3923, 0.4361, 0.227], ["Al", 0.1557, 0.1814, 0.315], ["Al", 0.2352, 0.7676, 0.6216], ["Mg", 0.6114, 0.7735, 0.5409], ["Mg", 0.0317, 0.883, 0.7996], ["Al", 0.1161, 0.6619, 0.5163], ["Al", 0.1509, 0.6228, 0.7977], ["O", 0.5769, 0.6427, 0.3964], ["O", 0.825, 0.677, 0.3637], ["Al", 0.5421, 0.9841, 0.6239], ["O", 0.404, 0.8102, 0.6474], ["O", 0.5175, 0.7161, 0.728], ["Al", 0.1114, 0.2432, 0.4312], ["Al", 0.4388, 0.2225, 0.3482], ["O", 0.68, 0.8004, 0.305], ["Al", 0.308, 0.9112, 0.7931], ["O", 0.1337, 0.7758, 0.8119], ["O", 0.5866, 0.4783, 0.7157], ["Al", 0.7793, 0.1126, 0.5446], ["O", 0.466, 0.0718, 0.5915], ["Al", 0.9739, 0.8194, 0.3278], ["Mg", 0.8797, 0.0267, 0.7785], ["Al", 0.2439, 0.6932, 0.4045], ["O", 0.6438, 0.1167, 0.3857], ["O", 0.3537, 0.7672, 0.7948], ["O", 0.8787, 0.2915, 0.5703], ["Mg", 0.4086, 0.9843, 0.5216], ["O", 0.8481, 0.3778, 0.3245], ["Al", 0.3032, 0.006, 0.6991], ["O", 0.4341, 0.3682, 0.5717], ["O", 0.3183, 0.5991, 0.4298], ["Mg", 0.8988, 0.4654, 0.5996], ["Mg", 0.3782, 0.2689, 0.501], ["O", 0.9837, 0.9933, 0.3175], ["O", 0.2028, 0.2736, 0.7155], ["O", 0.7786, 0.165, 0.4817], ["H", 0.712, 0.3063, 0.2063], ["H", 0.3395, 0.3867, 0.1968], ["H", 0.2021, 0.5722, 0.2101], ["H", 0.6685, 0.7607, 0.271], ["H", 0.2297, 0.3543, 0.905], ["H", 0.3658, 0.7608, 0.9236], ["H", 0.6165, 0.3455, 0.9144], ["H", 0.8051, 0.2844, 0.8763]]}, "structure_after_r2scan": {"lattice_angstrom": [[10.97, 0.0, 0.0], [-5.485, 9.5, 0.0], [0.0, 0.0, 25.958]], "sites_fractional": [["W", 0.1023, 0.6026, 0.0627], ["S", 0.7698, 0.2702, 0.0018], ["S", 0.7707, 0.2694, 0.1221], ["W", 0.2695, 0.9373, 0.0629], ["S", 0.9362, 0.6031, 0.0022], ["S", 0.9358, 0.6024, 0.1235], ["W", 0.1022, 0.1022, 0.0624], ["S", 0.7699, 0.7698, 0.0023], ["S", 0.7699, 0.7704, 0.1233], ["W", 0.2703, 0.437, 0.0625], ["S", 0.9364, 0.1028, 0.0017], ["S", 0.9364, 0.1033, 0.1229], ["W", 0.437, 0.77, 0.0627], ["S", 0.1042, 0.4372, 0.0018], ["S", 0.1033, 0.4361, 0.123], ["W", 0.4365, 0.27, 0.0627], ["S", 0.1029, 0.9358, 0.0021], ["S", 0.1026, 0.9365, 0.1233], ["W", 0.6029, 0.6036, 0.0629], ["S", 0.2695, 0.2693, 0.0023], ["S", 0.2684, 0.2688, 0.1226], ["W", 0.77, 0.9369, 0.0625], ["S", 0.437, 0.6037, 0.0025], ["S", 0.4364, 0.6037, 0.1234], ["W", 0.603, 0.1031, 0.0624], ["S", 0.2691, 0.7702, 0.0029], ["S", 0.2695, 0.7697, 0.1231], ["W", 0.7698, 0.4368, 0.0628], ["S", 0.4361, 0.1033, 0.0021], ["S", 0.4372, 0.1039, 0.1233], ["W", 0.9365, 0.7695, 0.0628], ["S", 0.6031, 0.4373, 0.0026], ["S", 0.6034, 0.4372, 0.1233], ["W", 0.9372, 0.2697, 0.0621], ["S", 0.6032, 0.9367, 0.0021], ["S", 0.6035, 0.9369, 0.1231], ["O", 0.3316, 0.435, 0.8956], ["Al", 0.6312, 0.5846, 0.3379], ["O", 0.7675, 0.9138, 0.487], ["O", 0.8727, 0.7168, 0.4607], ["O", 0.1602, 0.3184, 0.2818], ["O", 0.2106, 0.1481, 0.6186], ["O", 0.4695, 0.0488, 0.8314], ["O", 0.5728, 0.34, 0.8824], ["O", 0.2813, 0.3697, 0.4675], ["O", 0.188, 0.5349, 0.8414], ["O", 0.6027, 0.3965, 0.4905], ["O", 0.7591, 0.4053, 0.2207], ["O", 0.2013, 0.4126, 0.5966], ["O", 0.3832, 0.097, 0.394], ["Al", 0.8527, 0.2348, 0.6807], ["Al", 0.5728, 0.6306, 0.6871], ["O", 0.7094, 0.6589, 0.5473], ["O", 0.1015, 0.6124, 0.6332], ["Mg", 0.8551, 0.5375, 0.2805], ["O", 0.9843, 0.5161, 0.7699], ["Mg", 0.7617, 0.5471, 0.6685], ["O", 0.992, 0.9972, 0.6999], ["Al", 0.5272, 0.3239, 0.7366], ["Al", 0.8907, 0.8143, 0.7045], ["Mg", 0.772, 0.7965, 0.4253], ["O", 0.7434, 0.7263, 0.6637], ["Al", 0.6323, 0.4739, 0.5517], ["O", 0.8442, 0.8164, 0.7707], ["O", 0.7731, 0.0937, 0.2942], ["O", 0.7678, 0.2853, 0.8428], ["O", 0.716, 0.4475, 0.6036], ["O", 0.9899, 0.2213, 0.6507], ["O", 0.6836, 0.9578, 0.7982], ["O", 0.6836, 0.5481, 0.2807], ["Al", 0.845, 0.3473, 0.7794], ["Al", 0.8834, 0.7182, 0.5278], ["Al", 0.0289, 0.5805, 0.6997], ["Al", 0.9737, 0.4348, 0.3765], ["Al", 0.4698, 0.0025, 0.3957], ["O", 0.5148, 0.6214, 0.8348], ["Mg", 0.4792, 0.4356, 0.8528], ["O", 0.4286, 0.6167, 0.5348], ["O", 0.257, 0.8109, 0.5532], ["Al", 0.8035, 0.9735, 0.3238], ["O", 0.5382, 0.3916, 0.3696], ["O", 0.9478, 0.6871, 0.6984], ["Al", 0.3006, 0.5366, 0.4859], ["Mg", 0.5121, 0.7376, 0.3696], ["Al", 0.0344, 0.2813, 0.5866], ["O", 0.9954, 0.8946, 0.543], ["O", 0.9579, 0.1299, 0.5479], ["Al", 0.9811, 0.6957, 0.4154], ["Mg", 0.4259, 0.2263, 0.616], ["O", 0.8961, 0.4998, 0.4238], ["Al", 0.5692, 0.2344, 0.8292], ["O", 0.0536, 0.0806, 0.4534], ["O", 0.8833, 0.4092, 0.6769], ["Mg", 0.6489, 0.7624, 0.7884], ["O", 0.6807, 0.0954, 0.6702], ["O", 0.4423, 0.292, 0.798], ["O", 0.4225, 0.9551, 0.7287], ["Mg", 0.1826, 0.9884, 0.5757], ["O", 0.035, 0.7331, 0.2845], ["Mg", 0.6913, 0.4855, 0.4267], ["O", 0.509, 0.9534, 0.4568], ["Al", 0.9487, 0.0003, 0.507], ["O", 0.2148, 0.2499, 0.3774], ["Al", 0.3561, 0.5941, 0.863], ["Mg", 0.2372, 0.4591, 0.6793], ["Al", 0.3961, 0.7742, 0.7214], ["O", 0.2393, 0.0152, 0.7583], ["Al", 0.6966, 0.033, 0.4367], ["O", 0.4364, 0.5534, 0.3266], ["O", 0.9593, 0.6117, 0.5388], ["O", 0.1531, 0.7374, 0.4516], ["O", 0.7334, 0.9334, 0.3889], ["Al", 0.3795, 0.4923, 0.5855], ["O", 0.2215, 0.9133, 0.6463], ["O", 0.8581, 0.2093, 0.7488], ["O", 0.125, 0.5953, 0.3608], ["O", 0.2132, 0.6239, 0.7221], ["Mg", 0.1991, 0.7127, 0.2995], ["Mg", 0.2266, 0.1901, 0.7764], ["O", 0.0593, 0.0775, 0.8149], ["O", 0.0931, 0.8641, 0.3845], ["O", 0.4291, 0.5528, 0.6472], ["O", 0.6568, 0.2834, 0.7643], ["O", 0.3035, 0.1655, 0.2976], ["Al", 0.1088, 0.1537, 0.6698], ["O", 0.4388, 0.1998, 0.689], ["O", 0.2836, 0.617, 0.2569], ["Al", 0.7157, 0.2016, 0.3208], ["Mg", 0.2011, 0.0235, 0.4324], ["O", 0.3804, 0.8337, 0.3629], ["O", 0.2958, 0.0757, 0.5043], ["Al", 0.319, 0.4723, 0.2747], ["O", 0.571, 0.2171, 0.2992], ["Mg", 0.6357, 0.0655, 0.7463], ["Mg", 0.393, 0.4456, 0.3931], ["O", 0.1363, 0.5165, 0.5042], ["O", 0.0156, 0.3297, 0.4172], ["O", 0.6497, 0.9732, 0.5708], ["Mg", 0.9287, 0.3791, 0.4804], ["O", 0.4275, 0.759, 0.8986], ["Mg", 0.5244, 0.9012, 0.8436], ["Mg", 0.5736, 0.3673, 0.2495], ["O", 0.4168, 0.4249, 0.2292], ["Al", 0.1572, 0.1787, 0.314], ["Al", 0.2476, 0.779, 0.6212], ["Mg", 0.6262, 0.7861, 0.5399], ["Mg", 0.0442, 0.8961, 0.7986], ["Al", 0.1311, 0.6719, 0.5157], ["Al", 0.1635, 0.6361, 0.7966], ["O", 0.6006, 0.6297, 0.404], ["O", 0.8423, 0.6877, 0.3623], ["Al", 0.5542, 0.9967, 0.6225], ["O", 0.4171, 0.8241, 0.647], ["O", 0.5282, 0.7284, 0.7274], ["Al", 0.1198, 0.2525, 0.4299], ["Al", 0.4427, 0.2165, 0.341], ["O", 0.6783, 0.7886, 0.3086], ["Al", 0.3201, 0.9247, 0.7922], ["O", 0.1462, 0.7894, 0.8114], ["O", 0.5978, 0.4932, 0.7145], ["Al", 0.7901, 0.1258, 0.5428], ["O", 0.4779, 0.0841, 0.5896], ["Al", 0.992, 0.8305, 0.328], ["Mg", 0.8925, 0.0398, 0.7777], ["Al", 0.2528, 0.7028, 0.4056], ["O", 0.6502, 0.118, 0.383], ["O", 0.3662, 0.7809, 0.7944], ["O", 0.8913, 0.3074, 0.5672], ["Mg", 0.4188, 0.9933, 0.5196], ["O", 0.8582, 0.3787, 0.3252], ["Al", 0.3167, 0.0201, 0.6979], ["O", 0.448, 0.3813, 0.569], ["O", 0.3499, 0.6254, 0.4265], ["Mg", 0.9101, 0.4782, 0.5991], ["Mg", 0.395, 0.2811, 0.4989], ["O", 0.9819, 0.9949, 0.318], ["O", 0.2125, 0.2884, 0.7146], ["O", 0.7806, 0.1741, 0.4801], ["H", 0.7788, 0.3297, 0.2169], ["H", 0.3418, 0.3429, 0.2124], ["H", 0.2791, 0.6282, 0.2203], ["H", 0.658, 0.7557, 0.2735], ["H", 0.2346, 0.3626, 0.8982], ["H", 0.3602, 0.7697, 0.9192], ["H", 0.6318, 0.3601, 0.9121], ["H", 0.8173, 0.2971, 0.8746]]}, "definitions": "The barrier for holes is the channel's valence edge less the insulator's, and that for electrons is the insulator's conduction edge less the channel's. By our own rule, the glass's valence edge passes over one filled level for every 20 anions, which in oxides usually puts it 0.2 to 0.7 eV under the highest, and with nitrogen can put it further. Its conduction edge passes over up to as many empty levels that are spread over fewer than ten atoms.", "run_times": ["r²SCAN and HSE06 on the channel in our DFT code, 2 runs (3 to 12 atoms): 22 to 28 s each on 16 vCPUs (AMD EPYC, Intel Xeon).", "melt, quench and vibrations of the glass with PET-MAD, 6 runs (131 atoms): 1,795 to 3,274 s each on 4 vCPUs (AMD EPYC, Intel Xeon).", "r²SCAN relaxation of the glass in our DFT code, 6 runs (131 atoms): 74 to 202 s each on 16 vCPUs (AMD EPYC, Intel Xeon).", "levels of the glass in our DFT code, once with HSE06 and twice with dielectric-dependent PBE0, 6 runs (131 atoms): 227 to 406 s each on 16 vCPUs (AMD EPYC).", "melt and quench of the film with PET-MAD, 16 runs (150 atoms): 1,201 to 4,047 s each on 4 vCPUs (AMD EPYC, Intel Xeon).", "relaxation of the sheet on the film with PET-MAD and D3, 16 runs (186 atoms): 597 to 1,230 s each on 4 vCPUs (AMD EPYC).", "r²SCAN+rVV10 relaxation of the stack in our DFT code, 16 runs (186 atoms): 49 to 216 s each on 16 vCPUs (AMD EPYC, Intel Xeon)."]}